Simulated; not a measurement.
{"material": "Hf0.5Zr0.5O2 with Sr on 3.12% of the cation sites and compensating vacancies on 1.56% of the O sites, as a (001) film at -2% biaxial strain", "series": ["Hf0.5Zr0.5O2 with 1 Sr on cation sites and 1 anion vacancy, in a cell of 32 formula units, as a (001) film: the strain changes", "Fluorite oxides with 1 Sr on cation sites and 1 anion vacancy, in a cell of 32 formula units, as a (001) film at -2% strain: the host changes", "Hf0.5Zr0.5O2 with 1 X on cation sites and 1 anion vacancy, in a cell of 32 formula units, as a (001) film at -2% strain: the element X changes", "Hf0.5Zr0.5O2 with n Sr on cation sites and n anion vacancies, in a cell of 32 formula units, as a (001) film at -2% strain: the number n changes"], "method": "Plane-wave PAW DFT in our DFT code, with static nuclei, in a neutral periodic cell of 32 formula units, Zr16Hf15SrO63. Structures were searched with the learned potential PET-MAD, which also proposed the steps, and relaxed on r²SCAN+rVV10's forces at the k-point (¼, ¼, ¼). Values in r²SCAN, PBEsol and LDA are each relaxed again in that functional, on its own lattice, and HSE06's are single points on the r²SCAN+rVV10 structures. Energies, gaps and charges are taken on four k-points that include Γ, after a search for lower electronic states, which also tries spin in the main method, and in the others if the gap is narrow. A gap is between the last filled and the first empty level there, a defect's included. The smooth cutoff is centred at 570 eV, or 510 eV in HSE06. The film is a bulk cell with no surfaces, whose plane is held at this strain from the same composition's stress-free polar phase (positive is tensile). It can stretch and shear out of that plane. The polar phase's long axis is a, its polar and spacer layers alternate along b, and its polar axis is c. Space groups are those of the pure oxides. Each phase was tested for a plateau by relaxing its atoms further, towards 0.001 eV/Å, and then its cell if they moved, and any fall of over 0.5 meV per formula unit was kept. The cations are in one fixed quasi-random arrangement. Coordinations are Hoppe's effective ones, with their weighted bond lengths. PET-MAD tried each compensating vacancy or guest anion on each site in turn, separately in each stress-free phase. The search for the tetragonal phase leans against forms in which Hf and Zr lose their eighth bond, and of two searches for a sevenfold phase, one that keeps it whole is preferred to one that half collapses. Each rival phase is clamped to the same plane, in the lowest of the orientations that fit it best. The polar phase has the film's named orientation, and is listed again in its own lowest one, which is the fair match for its rivals. Lattices are in the first one's axes. The orientations that are tried follow the pure phase's shape and symmetry, so with dopants or vacancies an untried one can lie lower. The other methods keep the main one's orientations, which needn't be their lowest, as the functionals differ in how far they favour a denser one. A phase that wasn't found may last in an orientation that fits less well. Two cells' levels are lined up by the mean electrostatic potential at their O atoms. There is no vibrational, surface or interface energy.", "known_errors": ["The checks against measurements give mean differences, for r²SCAN+rVV10 unless another method is named. Our marks were set beforehand. A value's is in brackets, and changes between compositions or stresses have to be within 50% of their size, with 80% going the right way.", "The polar phase's lattice constants, against measured ones of HfO2 with Ce, Y or Zr and of ZrO2: 0.6% off on 16 values (mark 1%). This met our marks.", "The HSE06 gap, against a film of Hf0.5Zr0.5O2: 6% too high on 1 value (mark 10%). This met our marks.", "The tetragonal phase's energy over the monoclinic's at 0 K, against the heats of that change in hot HfO2 and ZrO2: 28% too high on 2 values (mark 30%); the change is 98% off. This missed our marks.", "Whether the dopants with which one lab found a high remanent polarisation (Y, La, Sr, Ba, Nd, Sm and Er) favour polar over monoclinic HfO2, at 6.25%, more than those with a low one (Al, Ga, In, Mg, Co and Ni): 42 of 42 pairs go the right way. This met our marks. The order within either group wasn't tested.", "Which way HfO2's phases move with more Y, Sr, Ba, Mg or Ce, against experiment: 5 of 6 go the right way. This met our marks. The wrong one is Mg's.", "Other dopants weren't checked, nor the effects of vacancies or strain.", "VASP's r²SCAN+rVV10 differs by 6% on 23 energies (of 36 meV per formula unit on average).", "In undoped crystals, on 33 energies (of 47 meV per formula unit on average), the differences from the RPA are 6% for r²SCAN+rVV10, 33% for r²SCAN, 13% for PBEsol, 35% for LDA and 50% for HSE06.", "A doped cell's stress-free phases are searched twice, the second time harder. So a lower form may remain.", "Another quasi-random arrangement of the dopants changed 84 energies between phases by 24% on average, and 28 meV per formula unit at most."], "energy_over_the_polar_phase_meV_per_formula_unit": {"monoclinic (P2₁/c)": {"r²SCAN+rVV10": -15.4, "r²SCAN": -30.3, "PBEsol": -30.1, "LDA": -17.2, "HSE06": -37.1, "methods_agree_on_the_sign": "yes"}, "antipolar orthorhombic (Pbca)": {"r²SCAN+rVV10": -46.7, "r²SCAN": -42.9, "PBEsol": -42.6, "LDA": -45.4, "HSE06": -45.3, "methods_agree_on_the_sign": "yes"}, "tetragonal (P4₂/nmc)": {"r²SCAN+rVV10": 34.4, "r²SCAN": 32.7, "PBEsol": 30.9, "LDA": 19.2, "HSE06": 30.6, "methods_agree_on_the_sign": "yes"}, "best-oriented polar": {"r²SCAN+rVV10": -23.9, "r²SCAN": -22.9, "PBEsol": -23.2, "LDA": -24.5, "HSE06": -27.3, "methods_agree_on_the_sign": "yes"}}, "lowest_of_these": {"r²SCAN+rVV10": "antipolar", "r²SCAN": "antipolar", "PBEsol": "antipolar", "LDA": "antipolar", "HSE06": "antipolar"}, "changes": {"from": "Hf0.5Zr0.5O2 with Sr on 3.12% of the cation sites and compensating vacancies on 1.56% of the O sites, as a (001) film at 0% biaxial strain", "the monoclinic (P2₁/c) phase's energy over that of the polar phase in the film's named orientation, in meV per formula unit": {"r²SCAN+rVV10": 5.0, "r²SCAN": 3.8, "PBEsol": 6.2, "LDA": 7.7, "HSE06": 5.1, "methods_agree_on_the_sign": "yes"}, "the antipolar orthorhombic (Pbca) phase's energy over that of the polar phase in the film's named orientation, in meV per formula unit": {"r²SCAN+rVV10": -31.7, "r²SCAN": -30.5, "PBEsol": -30.5, "LDA": -32.0, "HSE06": -34.3, "methods_agree_on_the_sign": "yes"}, "the tetragonal (P4₂/nmc) phase's energy over that of the polar phase in the film's named orientation, in meV per formula unit": {"r²SCAN+rVV10": -5.8, "r²SCAN": -6.8, "PBEsol": -5.3, "LDA": -14.0, "HSE06": -5.0, "methods_agree_on_the_sign": "yes", "note": "In the other case the tetragonal cell has lost many of its eighth bonds."}, "the best-oriented polar phase's energy over that of the polar phase in the film's named orientation, in meV per formula unit": {"r²SCAN+rVV10": -23.9, "r²SCAN": -22.9, "PBEsol": -23.2, "LDA": -24.5, "HSE06": -27.3, "methods_agree_on_the_sign": "yes"}, "the polar phase's gap, in eV": {"r²SCAN+rVV10": 0.12, "r²SCAN": 0.11, "PBEsol": 0.09, "LDA": 0.09, "HSE06": 0.12, "methods_agree_on_the_sign": "yes"}, "the polar phase's last filled and first empty levels, in eV": {"HSE06": [0.02, 0.13]}}, "phases": {"polar orthorhombic (Pca2₁)": {"search": "PET-MAD relaxed 17 starts, of which 17 kept this phase, and r²SCAN+rVV10 refined 1.", "r²SCAN+rVV10": {"a_b_c_A": [5.156, 4.945, 5.156], "angles_deg": [89.9, 90.2, 90.0], "volume_per_cation_site_A3": 32.87, "by_element": {"Sr": {"coordination": 6.2, "bond_A": 2.425, "bader_charge_e": 1.58}, "Hf": {"coordination": 6.7, "bond_A": 2.114, "bader_charge_e": 2.72}, "Zr": {"coordination": 6.7, "bond_A": 2.128, "bader_charge_e": 2.68}, "O": {"coordination": 3.4, "bond_A": 2.121, "bader_charge_e": -1.35}}, "mean_anion_shifts_from_fluorite_A": {"tetragonal_along_a": 0.336, "polar_along_c": 0.296, "antipolar_along_c": 0.295}, "mean_stress_in_the_plane_GPa": -9.5, "rms_shift_from_the_pure_phase_A": 0.12}, "r²SCAN": {"a_b_c_A": [5.172, 4.956, 5.17], "angles_deg": [89.9, 90.2, 90.0]}, "PBEsol": {"a_b_c_A": [5.148, 4.939, 5.151], "angles_deg": [89.9, 90.2, 90.0]}, "LDA": {"a_b_c_A": [5.103, 4.903, 5.112], "angles_deg": [89.9, 90.2, 90.0]}, "gap_eV": {"r²SCAN+rVV10": 4.17, "r²SCAN": 4.2, "PBEsol": 3.68, "LDA": 3.65, "HSE06": 5.28}, "lowest_sites_found": [{"what": "anion vacancy", "bonded_sites": ["Hf", "Sr", "Zr"], "nearest_dopant_A": 2.0}]}, "monoclinic (P2₁/c)": {"search": "PET-MAD relaxed 19 starts, of which 19 kept this phase, and r²SCAN+rVV10 refined 2.", "r²SCAN+rVV10": {"a_b_c_A": [5.156, 4.945, 5.36], "angles_deg": [97.8, 90.0, 90.0], "volume_per_cation_site_A3": 33.85, "by_element": {"Sr": {"coordination": 5.5, "bond_A": 2.385, "bader_charge_e": 1.59}, "Hf": {"coordination": 6.6, "bond_A": 2.106, "bader_charge_e": 2.71}, "Zr": {"coordination": 6.5, "bond_A": 2.12, "bader_charge_e": 2.67}, "O": {"coordination": 3.3, "bond_A": 2.115, "bader_charge_e": -1.35}}, "mean_stress_in_the_plane_GPa": -9.4}, "r²SCAN": {"a_b_c_A": [5.172, 4.956, 5.391], "angles_deg": [97.9, 90.0, 90.0]}, "PBEsol": {"a_b_c_A": [5.148, 4.939, 5.37], "angles_deg": [98.1, 90.0, 90.0]}, "LDA": {"a_b_c_A": [5.103, 4.903, 5.319], "angles_deg": [98.1, 90.0, 90.0]}, "gap_eV": {"r²SCAN+rVV10": 4.29, "r²SCAN": 4.35, "PBEsol": 3.79, "LDA": 3.74, "HSE06": 5.38}, "last_filled_and_first_empty_levels'_shifts_from_the_polar_phase_eV": {"HSE06": [-0.05, 0.05]}, "lowest_sites_found": [{"what": "anion vacancy", "bonded_sites": ["Hf", "Sr", "Zr"], "nearest_dopant_A": 2.0}]}, "antipolar orthorhombic (Pbca)": {"search": "PET-MAD relaxed 17 starts, of which 17 kept this phase, and r²SCAN+rVV10 refined 4.", "r²SCAN+rVV10": {"a_b_c_A": [5.156, 4.945, 5.265], "angles_deg": [89.8, 90.0, 90.0], "volume_per_cation_site_A3": 33.57, "by_element": {"Sr": {"coordination": 6.3, "bond_A": 2.458, "bader_charge_e": 1.6}, "Hf": {"coordination": 6.7, "bond_A": 2.127, "bader_charge_e": 2.72}, "Zr": {"coordination": 6.7, "bond_A": 2.145, "bader_charge_e": 2.68}, "O": {"coordination": 3.4, "bond_A": 2.136, "bader_charge_e": -1.36}}, "mean_stress_in_the_plane_GPa": -0.1}, "r²SCAN": {"a_b_c_A": [5.172, 4.956, 5.278], "angles_deg": [89.8, 90.0, 90.0]}, "PBEsol": {"a_b_c_A": [5.148, 4.939, 5.257], "angles_deg": [89.8, 89.9, 90.0]}, "LDA": {"a_b_c_A": [5.103, 4.903, 5.215], "angles_deg": [89.8, 89.9, 90.0]}, "gap_eV": {"r²SCAN+rVV10": 4.45, "r²SCAN": 4.45, "PBEsol": 3.9, "LDA": 3.91, "HSE06": 5.59}, "last_filled_and_first_empty_levels'_shifts_from_the_polar_phase_eV": {"HSE06": [-0.13, 0.17]}, "lowest_sites_found": [{"what": "anion vacancy", "bonded_sites": ["Hf", "Hf", "Sr"], "nearest_dopant_A": 2.0}]}, "tetragonal (P4₂/nmc)": {"search": "PET-MAD relaxed 18 starts, of which 18 kept this phase, and r²SCAN+rVV10 refined 2.", "r²SCAN+rVV10": {"a_b_c_A": [5.156, 4.945, 5.214], "angles_deg": [90.4, 90.1, 90.0], "volume_per_cation_site_A3": 33.24, "by_element": {"Sr": {"coordination": 6.9, "bond_A": 2.445, "bader_charge_e": 1.59}, "Hf": {"coordination": 6.5, "bond_A": 2.125, "bader_charge_e": 2.73}, "Zr": {"coordination": 6.5, "bond_A": 2.139, "bader_charge_e": 2.69}, "O": {"coordination": 3.3, "bond_A": 2.136, "bader_charge_e": -1.36}}, "mean_stress_in_the_plane_GPa": -4.0, "rms_shift_from_the_pure_phase_A": 0.2, "share_of_Hf_and_Zr_with_eight_bonds_of_those_that_vacancies_allow": 0.85}, "r²SCAN": {"a_b_c_A": [5.172, 4.956, 5.25]}, "PBEsol": {"a_b_c_A": [5.148, 4.939, 5.199], "angles_deg": [90.5, 90.1, 90.0]}, "LDA": {"a_b_c_A": [5.103, 4.903, 5.135], "angles_deg": [90.5, 90.2, 90.0]}, "gap_eV": {"r²SCAN+rVV10": 4.54, "r²SCAN": 4.46, "PBEsol": 4.03, "LDA": 3.98, "HSE06": 5.68}, "last_filled_and_first_empty_levels'_shifts_from_the_polar_phase_eV": {"HSE06": [0.0, 0.39]}, "lowest_sites_found": [{"what": "anion vacancy", "bonded_sites": ["Hf", "Hf", "Sr", "Zr"], "nearest_dopant_A": 2.1}]}, "best-oriented polar": {"search": "PET-MAD relaxed 18 starts, of which 18 kept this phase, and r²SCAN+rVV10 refined 1.", "r²SCAN+rVV10": {"a_b_c_A": [5.156, 4.945, 5.282], "angles_deg": [89.9, 90.2, 90.0], "volume_per_cation_site_A3": 33.67, "by_element": {"Sr": {"coordination": 6.2, "bond_A": 2.44, "bader_charge_e": 1.59}, "Hf": {"coordination": 6.7, "bond_A": 2.127, "bader_charge_e": 2.72}, "Zr": {"coordination": 6.6, "bond_A": 2.141, "bader_charge_e": 2.68}, "O": {"coordination": 3.3, "bond_A": 2.134, "bader_charge_e": -1.35}}, "mean_stress_in_the_plane_GPa": -1.0}, "r²SCAN": {"a_b_c_A": [5.172, 4.956, 5.298], "angles_deg": [89.9, 90.2, 90.0]}, "PBEsol": {"a_b_c_A": [5.148, 4.939, 5.274], "angles_deg": [89.9, 90.2, 90.0]}, "LDA": {"a_b_c_A": [5.103, 4.903, 5.229], "angles_deg": [89.9, 90.2, 90.0]}, "gap_eV": {"r²SCAN+rVV10": 4.13, "r²SCAN": 4.16, "PBEsol": 3.65, "LDA": 3.63, "HSE06": 5.24}, "last_filled_and_first_empty_levels'_shifts_from_the_polar_phase_eV": {"HSE06": [-0.04, -0.08]}}, "non-polar orthorhombic (Pbcn)": {"not_found": "It wasn't found without stress, so it wasn't tried as a film."}}, "r²SCAN+rVV10_structure_of_the_polar_phase": {"cell_A": [[10.313, 0.0, 0.0], [0.0, 9.89, 0.0], [-0.034, 0.013, 10.312]], "fractional_positions": {"Sr": "0.9987 0.9828 0.0003", "Hf": "0.0194 0.0119 0.4972; 0.9853 0.2408 0.7483; 0.0189 0.5070 0.4980; 0.9840 0.7394 0.2579; 0.2679 0.2412 0.4994; 0.2714 0.7428 0.5008; 0.4824 0.2418 0.2495; 0.4841 0.2408 0.7499; 0.5115 0.5058 0.0016; 0.5179 0.5095 0.5023; 0.4822 0.7416 0.2524; 0.7367 0.0147 0.7462; 0.7679 0.2431 0.9987; 0.7695 0.2411 0.4988; 0.7476 0.7367 0.0126", "Zr": "0.9869 0.2405 0.2466; 0.0147 0.5170 0.0011; 0.9897 0.7354 0.7315; 0.2339 0.0122 0.2521; 0.2340 0.0127 0.7495; 0.2609 0.2376 0.9982; 0.2346 0.5115 0.2491; 0.2355 0.5079 0.7515; 0.2703 0.7434 0.9990; 0.5186 0.0129 0.9995; 0.5184 0.0129 0.4989; 0.4863 0.7420 0.7500; 0.7365 0.0155 0.2466; 0.7337 0.5063 0.2541; 0.7364 0.5078 0.7554; 0.7644 0.7431 0.5029", "O": "0.1328 0.1485 0.1283; 0.1220 0.1513 0.3768; 0.1300 0.1494 0.6212; 0.1253 0.1588 0.8673; 0.0644 0.4187 0.1812; 0.1857 0.4128 0.4324; 0.0660 0.4149 0.6804; 0.1854 0.4197 0.9379; 0.1278 0.6586 0.1250; 0.1218 0.6484 0.3768; 0.1349 0.6465 0.6207; 0.1148 0.6532 0.8725; 0.0664 0.9143 0.2217; 0.1924 0.9188 0.4492; 0.0606 0.9173 0.6901; 0.1975 0.9071 0.9234; 0.3837 0.1045 0.1232; 0.3718 0.1064 0.3751; 0.3832 0.1064 0.6242; 0.3725 0.1029 0.8737; 0.3151 0.3391 0.1848; 0.4362 0.3400 0.4332; 0.3163 0.3391 0.6813; 0.4332 0.3387 0.9292; 0.3814 0.6033 0.1269; 0.3710 0.6047 0.3762; 0.3835 0.6037 0.6250; 0.3689 0.6049 0.8757; 0.3191 0.8408 0.1825; 0.4380 0.8404 0.4304; 0.3178 0.8381 0.6819; 0.4482 0.8365 0.9355; 0.6292 0.1515 0.1234; 0.6219 0.1502 0.3728; 0.6322 0.1512 0.6237; 0.6189 0.1474 0.8741; 0.5640 0.4114 0.1823; 0.6845 0.4125 0.4344; 0.5673 0.4141 0.6863; 0.6845 0.4170 0.9364; 0.6252 0.6442 0.1319; 0.6178 0.6487 0.3792; 0.6343 0.6459 0.6301; 0.6151 0.6444 0.8804; 0.5743 0.9071 0.1774; 0.6882 0.9145 0.4303; 0.5684 0.9141 0.6820; 0.7097 0.9156 0.9313; 0.8725 0.1168 0.1292; 0.8730 0.1033 0.3753; 0.8824 0.1040 0.6212; 0.8622 0.1208 0.8650; 0.8182 0.3465 0.1764; 0.9338 0.3408 0.4287; 0.8156 0.3414 0.6761; 0.9279 0.3571 0.9190; 0.8758 0.6079 0.1262; 0.8693 0.6053 0.3771; 0.8823 0.5991 0.6245; 0.8709 0.6465 0.8812; 0.8286 0.8480 0.1668; 0.9381 0.8339 0.4438; 0.8182 0.8404 0.6857"}}, "notes_on_the_results": {"doubts": ["Of the Hf and Zr that could have eight bonds in the tetragonal cell, fewer keep them in r²SCAN (48%) than in r²SCAN+rVV10 (85%). So that cell has distorted there, and part of the difference between the functionals is one of structure."]}, "run_times": ["one phase's search with PET-MAD, and its r²SCAN+rVV10 relaxations in our DFT code, 5 runs (95 atoms): 459 to 1,059 s each on 4 vCPUs (AMD EPYC).", "one phase's search with PET-MAD, and its r²SCAN+rVV10 relaxations in our DFT code, 5 runs (95 atoms): 551 to 1,806 s each on 8 vCPUs (AMD EPYC).", "tighter r²SCAN+rVV10 relaxations of the phases in our DFT code, 6 runs (95 atoms): 49 to 79 s each on 8 vCPUs (AMD EPYC 9755, Intel Xeon).", "one phase's r²SCAN+rVV10 relaxations in our DFT code as a clamped film, with starts and steps from PET-MAD, 5 runs (95 atoms): 155 to 426 s each on 8 vCPUs (AMD EPYC 9755, Intel Xeon).", "r²SCAN+rVV10 single points in our DFT code, with a search for lower electronic states and Bader charges (95 atoms): 2,029 s on 8 vCPUs (AMD EPYC 9755).", "the phases, bands and saddle relaxed again in r²SCAN, in our DFT code, with steps from PET-MAD (95 atoms): 2,599 s on 8 vCPUs (AMD EPYC 9755).", "tighter r²SCAN relaxations of the phases in our DFT code (95 atoms): 310 s on 8 vCPUs (AMD EPYC 9755).", "r²SCAN single points in our DFT code, with a search for lower electronic states (95 atoms): 946 s on 8 vCPUs (AMD EPYC 9755).", "the phases, bands and saddle relaxed again in PBEsol, in our DFT code, with steps from PET-MAD (95 atoms): 1,655 s on 8 vCPUs (AMD EPYC 9755).", "tighter PBEsol relaxations of the phases in our DFT code (95 atoms): 193 s on 8 vCPUs (AMD EPYC 9755).", "PBEsol single points in our DFT code, with a search for lower electronic states (95 atoms): 190 s on 8 vCPUs (AMD EPYC 9755).", "the phases, bands and saddle relaxed again in LDA, in our DFT code, with steps from PET-MAD (95 atoms): 2,155 s on 8 vCPUs (AMD EPYC 9755).", "tighter LDA relaxations of the phases in our DFT code (95 atoms): 171 s on 8 vCPUs (AMD EPYC 9755).", "LDA single points in our DFT code, with a search for lower electronic states (95 atoms): 209 s on 8 vCPUs (AMD EPYC 9755).", "HSE06 single points in our DFT code, with a search for lower electronic states (95 atoms): 72 s on one H100."]}